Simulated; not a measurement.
{"formula": "CsLaCuCl5", "space_group": "C2/c", "property": "refractive index and optical absorption", "method": {"name": "r²SCAN+rVV10 by independent particles, moved to HSE06's gap, without excitons, local fields, phonons or spin–orbit coupling", "program": "dft", "known_error": "In our tests on 54 crystals with direct gaps over 1.2 eV, it missed the refractive index measured below the gap by 3% on average, while Abbe numbers were about a quarter too high, and absorption near the edge was often only half the measured."}, "notes": ["r²SCAN+rVV10 misplaces the f levels of La, so the transitions from or to them are unreliable.", "The onsets share the error of HSE06's gap. In our tests on 80 compounds of Cu or Ag, HSE06 missed the measured gap by 0.35 eV on average, and was usually too narrow.", "The remaining notes are on the crystal's structure and ground state.", "r²SCAN binds monovalent Cu in halides too weakly against divalent Cu and the metal, by 0.3 to 0.5 eV for each Cu atom in our tests against measurement. So it makes the real CuCl, CuBr and CuI unstable, and halides with less Cu too stable.", "r²SCAN+rVV10 puts Cu's and Ag's filled d levels too high, so such a compound's gap is typically 1 to 2 eV too narrow, and can close."], "structure": {"cell": {"a": 8.931, "b": 12.105, "c": 10.185, "beta": 110.52}, "sites": [["Cs", "4e", 0, 0.3608, 0.25], ["La", "4a", 0, 0, 0], ["Cu", "4e", 0, 0.6878, 0.25], ["Cl", "4e", 0, 0.0879, 0.25], ["Cl", "8f", 0.1081, 0.2071, 0.6146], ["Cl", "8f", 0.1897, 0.4145, 0.9269]], "relaxed_in": "r²SCAN+rVV10", "starting_structure": "a calculated one from the Alexandria database"}, "values": {"refractive_index_at_long_wavelengths": 1.73, "electronic_permittivity": 2.99, "refractive_index_at_589_nm": 1.77, "refractive_index_at_589_nm_by_polarisation": {"at 27° from c": 1.72, "at 48° from a": 1.78, "along b": 1.79}, "birefringence_at_long_wavelengths": 0.059, "birefringence_at_589_nm": 0.071, "abbe_number": 24, "onset_of_direct_absorption_at_1_per_μm_eV": 3.91, "onset_above_band_gap_eV": 0.02, "onset_of_direct_absorption_at_10_per_μm_eV": 4.05, "direct_absorption_at_589_nm_per_μm": 0, "efficiency_of_an_ideal_solar_cell_0.5_μm_thick_by_direct_absorption_percent": 0.1}, "ground_state": {"method": "r²SCAN+rVV10", "program": "dft", "energy_above_hull_meV_per_atom": 107, "magnetic_order": "none"}, "notes_on_the_results": {"notes": ["Every transition is moved up by 1.38 eV, which makes the least direct gap 3.89 eV, as in HSE06. That is also its band gap.", "The transition across r²SCAN+rVV10's least direct gap, at Γ, is weak: its Kane energy 2|p|²/m is 0.11 eV, as a mean over polarisations. Several states lie at each end, and the Kane energy is summed over those at one end. No transition at that point up to 3.0 eV higher has a mean Kane energy of 1 eV.", "The polarisations' onsets lie close together: their spread, from where one reaches 1 per μm to where all do, is 0.02 eV.", "Up to 11 eV, the mean ε₂, smoothed by 0.1 eV, has peaks of 1.5 at 4.2 eV, 1.7 at 4.7 eV and 3.0 at 8.4 eV."]}, "run_times": {"this_property": ["HSE06 single point with band energies (16 atoms, 3×3×3 k-mesh, bands at 7 k-points): 31 s on 32 vCPUs (Intel Xeon).", "r²SCAN+rVV10 single point with independent-particle optics (16 atoms, 45 k-points, 188 bands, k·p interpolation between the k-points): 39 s on 16 vCPUs (Intel Xeon).", "r²SCAN+rVV10 single point with independent-particle optics (16 atoms, 45 k-points, 1 k-point for the optics, 61 empty bands): 27 s on 16 vCPUs (Intel Xeon).", "Together these used 34 vCPU-minutes."]}}